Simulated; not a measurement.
{"formula": "GdRhTe", "space_group": "F-43m", "property": "relaxed structure and formation energy", "method": {"name": "r²SCAN", "program": "dft", "known_error": "On compounds other than oxides and halides in our tests, it missed measured formation enthalpies by 0.06 eV per atom and volumes by 1.6% on average. Its competing phases and elements may have used any of our builds. Put on one zero, their energies agreed within 0.13 meV per atom in nine of ten, but about one magnetic run in fifty ended in another state."}, "notes": ["A learned potential took the relaxation's first steps, and DFT finished it. No distortion of lower symmetry was looked for, except any that an order of spins or orbitals brings, so the crystal may be unstable against one.", "The values with spin–orbit coupling rest on a further run, with no atom moved and the spins started along c. All the others leave it out.", "The hull is built from a list of measured and predicted phases of these elements, in the same method. Most of those were relaxed by a learned potential and then loosely by DFT, which in a few left the potential's cell as it was.", "In our tests the cohesive energies of 22 transition metals missed by 0.4 eV per atom on average, and a compound carries its elements' errors in proportion.", "The formation energy is relative to ferromagnetic hcp Gd, fcc Rh and trigonal Te.", "Our list of phases has no other structure of this formula, so none was compared.", "r²SCAN can choose the wrong magnetic order, or give one to a crystal that really has none."], "caution": "Some of these results are doubtful; see the notes after them.", "structure": {"cell": {"a": 6.544}, "sites": [["Gd", "4a", 0, 0, 0], ["Rh", "4c", 0.25, 0.25, 0.25], ["Te", "4b", 0.5, 0.5, 0.5]], "relaxed_in": "r²SCAN", "before_relaxation": {"source": "a calculated one from the Open Quantum Materials Database", "space_group": "F-43m", "cell": {"a": 6.557}, "sites": [["Gd", "4a", 0, 0, 0], ["Rh", "4c", 0.25, 0.25, 0.25], ["Te", "4b", 0.5, 0.5, 0.5]]}}, "values": {"formation_energy_eV_per_atom": -1.211, "energy_above_hull_meV_per_atom": 0, "cohesive_energy_eV_per_atom": 5.12, "band_gap_eV": 0.43, "gap_is_direct": false, "least_direct_gap_eV": 0.65, "density_g_per_cm3": 9.19, "volume_Å3_per_atom": 23.35, "magnetic_order": "ferromagnetic", "kind_of_order_is_decided_in_this_method": true, "net_moment_μB_per_formula_unit": 7.0, "formation_energy_with_spin_orbit_eV_per_atom": -1.203, "band_gap_with_spin_orbit_eV": 0.37, "dimensions_of_bonding": 3, "is_polar": false, "nearest_neighbours_Å": {"Gd–Rh": 2.83, "Rh–Te": 2.83}, "neighbours": {"Gd": "4 Rh at 2.83 Å and 6 Te at 3.27 Å", "Rh": "4 Gd at 2.83 Å and 4 Te at 2.83 Å [RhTe₄ tetrahedron]", "Te": "4 Rh at 2.83 Å and 6 Gd at 3.27 Å"}, "lowest_mixture_of_other_formulas": [{"formula": "Gd2Te3", "space_group": "Fddd", "share_of_atoms": 0.556, "formation_energy_eV_per_atom": -1.658, "structure_is_by_analogy": true}, {"formula": "GdRh3", "space_group": "P6_3/mmc", "share_of_atoms": 0.444, "formation_energy_eV_per_atom": -0.564, "structure_is_from": "the Materials Project"}], "energy_above_that_mixture_meV_per_atom": -40}, "notes_on_the_results": {"notes": ["Through its 6 Te, Gd shares faces with 4 Rh, edges with 12 Gd, and corners with 6 Gd (Gd–Te–Gd 180°) and 12 Rh. Through its 4 Te, Rh shares faces with 4 Gd, and corners with 12 Gd and 12 Rh (Rh–Te–Rh 109°).", "The relaxed crystal is itself among the listed phases, one from OQMD.", "The band gap runs from the top of the valence bands at Γ in the minority spin to the bottom of the conduction bands at Γ in the other. The least direct gap within one spin lies at Γ.", "In r²SCAN, a gap as narrow as this crystal's is often half the real one, or less."]}, "run_times": {"relaxation_and_ground_state": ["The learned potential PET-OMat, first guess at the structure, which DFT may not use (3 atoms): 11 s on 4 vCPUs (AMD EPYC).", "r²SCAN single point, 3 runs (spin-polarised): from 8 s (3 atoms, 8×8×8 k-mesh) to 24 s (6 atoms, 256 k-points) on 4 vCPUs, summing to 42 s.", "r²SCAN relaxation (3 atoms, 7×7×7 k-mesh, spin-polarised, 5 steps): 16 s on 4 vCPUs (AMD EPYC).", "r²SCAN single point, 7 runs (spin-polarised): from 5 s (3 atoms, 432 k-points, light settings) to 40 s (12 atoms, 128 k-points) on 4 vCPUs (AMD EPYC), summing to 1.8 min.", "r²SCAN single point with band energies, 3 runs (3 atoms, spin-polarised): from 12 s (6×6×6 k-mesh, bands at 12 k-points) to 17 s (8×8×8 k-mesh, bands at 72 k-points) on 4 vCPUs, summing to 42 s.", "r²SCAN+SOC single point with band energies (3 atoms, 6×6×6 k-mesh, bands at 12 k-points): 45 s on 4 vCPUs (Intel Xeon 6975P-C).", "Together these used 18 vCPU-minutes."]}}